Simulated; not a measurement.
{"material": "Si₀.₁₅₆₂₅Ge₀.₈₄₃₇₅/Si₀.₀₃₁₂₅Ge₀.₉₆₈₇₅ on Si₀.₁₂₅Ge₀.₈₇₅(001)", "family": "junctions of silicon, germanium and tin", "design": {"substrate": "Si0.125Ge0.875", "face": "001", "first": "Si0.15625Ge0.84375", "second": "Si0.03125Ge0.96875"}, "junction": "Si₀.₁₅₆₂₅Ge₀.₈₄₃₇₅/Si₀.₀₃₁₂₅Ge₀.₉₆₈₇₅ on Si₀.₁₂₅Ge₀.₈₇₅(001)", "substrate": "Si0.125Ge0.875", "face": "001", "method": "VASP. Each layer is strained to the substrate's lattice and relaxed in r²SCAN+rVV10. Its band edges are HSE06's, plus the shift that spin–orbit coupling gives the valence edge in r²SCAN. A superlattice of the two, relaxed in r²SCAN, lines them up. An alloy's conduction edge is the centre of its lowest unfolded valley. Its valence edge comes from the centre of its cell's three top levels, split again by the standard three-band formula, with its parents' calculated splitting under this strain and the cell's own strength of spin–orbit coupling.", "check_against_measurements": {"summary": "Against 19 measured junctions on (001), the barrier for holes missed by 0.10 eV on average, which passed narrowly. Most were measured by only one laboratory each, 17 have pure silicon as one side, and only three differ in tin, by up to 10%. The four barriers for electrons all join silicon to alloys with at most 35% germanium, so those in germanium-rich or tin alloys are unchecked, as are junctions of germanium with its tin alloys, the (110) face and the gaps.", "properties": {"barrier for holes": {"bar": "met", "least_change_taken_as_resolved": "0.2 eV"}, "barrier for electrons": {"bar": "missed, with only four measured junctions against the six needed, though those were 0.05 eV off on average", "least_change_taken_as_resolved": "0.2 eV"}}}, "limits": "The atoms are at rest and the interfaces abrupt. Each layer is taken as coherent and uniform, whether or not it could be grown so. This method's gaps are mostly too small, by up to about 0.3 eV in cubic III–V compounds, 0.5 in cubic II–VI ones and 0.9 in ZnO, so it can close a narrow gap that is really open. Against the centre of the top levels in cells of 256 atoms, in r²SCAN without spin–orbit coupling, an alloy's valence edge was mostly within 0.04 eV, but up to 0.12 too low in alloys of very unlike anions, whose highest, partly localised level lay up to 0.18 above it. The small cell also mixes the valleys, so the conduction edge can lie 0.3 eV above the cell's lowest level, and is then uncertain by about 0.1.", "definition": "A barrier is the step in energy that a carrier meets in passing from the first layer into the second, as the mean of the superlattice's two interfaces. For electrons it is the second layer's conduction edge less the first's, and for holes the first layer's valence edge less the second's.", "barriers_eV": {"HSE06": {"electrons": -0.032, "holes": -0.103}, "HSE06 with spin–orbit coupling": {"electrons": -0.032, "holes": -0.117}}, "alignment_as_calculated": "of type I, with both carriers in the second layer, though its smaller barrier is near enough to zero for the method's error to change the type", "first_layer": {"material": "Si0.15625Ge0.84375", "cell": "one special quasirandom structure of 32 atoms", "unstrained_a_by_Vegards_law_A": 5.616, "mean_strain_in_plane_percent": 0.12, "strain_along_growth_axis_percent": -0.2, "mean_tensile_stress_in_plane_GPa": 0.3, "mean_bond_lengths_A": {"Ge–Ge": 2.445, "Si–Ge": 2.405, "Si–Si": 2.368}, "band_gap_eV": {"HSE06": 0.971, "HSE06 with spin–orbit coupling": 0.892}, "HSE06_valleys_above_conduction_edge_eV": {"L": [0.0, 0.01, 0.0, 0.01], "Δ": [0.07, 0.07, 0.03], "X": [0.18, 0.2, 0.15], "Γ": [0.39]}, "splitting_of_top_two_valence_bands_from_its_parents_under_this_strain_eV": 0.011, "small_cells_own_highest_level_above_the_valence_edge_eV": 0.0, "structure_before_relaxing": {"cell_A": [[7.952, 0.0, 0.0], [0.0, 7.952, 0.0], [0.0, 0.0, 11.219]], "symbols": ["Si", "Ge", "Ge", "Ge", "Si", "Ge", "Ge", "Ge", "Ge", "Ge", "Ge", "Ge", "Si", "Ge", "Ge", "Ge", "Ge", "Ge", "Si", "Si", "Ge", "Ge", "Ge", "Ge", "Ge", "Ge", "Ge", "Ge", "Ge", "Ge", "Ge", "Ge"], "positions_A": [[0.0, 0.0, 0.701], [1.988, 0.0, 2.104], [1.988, 1.988, 3.506], [0.0, 1.988, 4.908], [0.0, 0.0, 6.311], [1.988, 0.0, 7.713], [1.988, 1.988, 9.115], [0.0, 1.988, 10.518], [0.0, 3.976, 0.701], [1.988, 3.976, 2.104], [1.988, 5.964, 3.506], [0.0, 5.964, 4.908], [0.0, 3.976, 6.311], [1.988, 3.976, 7.713], [1.988, 5.964, 9.115], [0.0, 5.964, 10.518], [3.976, 0.0, 0.701], [5.964, 0.0, 2.104], [5.964, 1.988, 3.506], [3.976, 1.988, 4.908], [3.976, 0.0, 6.311], [5.964, 0.0, 7.713], [5.964, 1.988, 9.115], [3.976, 1.988, 10.518], [3.976, 3.976, 0.701], [5.964, 3.976, 2.104], [5.964, 5.964, 3.506], [3.976, 5.964, 4.908], [3.976, 3.976, 6.311], [5.964, 3.976, 7.713], [5.964, 5.964, 9.115], [3.976, 5.964, 10.518]]}, "structure_after_relaxing": {"cell_A": [[7.952, 0.0, 0.0], [0.0, 7.952, 0.0], [0.0, 0.0, 11.209]], "symbols": ["Si", "Ge", "Ge", "Ge", "Si", "Ge", "Ge", "Ge", "Ge", "Ge", "Ge", "Ge", "Si", "Ge", "Ge", "Ge", "Ge", "Ge", "Si", "Si", "Ge", "Ge", "Ge", "Ge", "Ge", "Ge", "Ge", "Ge", "Ge", "Ge", "Ge", "Ge"], "positions_A": [[-0.005, 0.008, 0.715], [1.961, 0.006, 2.091], [2.004, 1.983, 3.531], [-0.027, 1.988, 4.926], [-0.004, 0.005, 6.299], [1.964, 0.008, 7.672], [1.974, 1.984, 9.101], [-0.0, 1.96, 10.533], [-0.005, 3.967, 0.714], [1.987, 3.971, 2.114], [1.975, 5.969, 3.508], [-0.001, 5.964, 4.95], [-0.003, 3.971, 6.299], [1.96, 3.967, 7.678], [1.978, 5.968, 9.095], [-0.005, 5.991, 10.539], [3.98, 0.004, 0.706], [5.991, 0.032, 2.115], [5.95, 1.984, 3.531], [4.002, 1.984, 4.877], [3.981, 0.031, 6.277], [5.989, 0.004, 7.678], [5.978, 1.984, 9.101], [3.976, 1.987, 10.495], [3.98, 3.972, 0.706], [5.963, 3.945, 2.138], [5.976, 5.969, 3.509], [3.976, 5.969, 4.897], [3.981, 3.946, 6.277], [5.993, 3.972, 7.684], [5.973, 5.968, 9.095], [3.98, 5.965, 10.5]]}}, "second_layer": {"material": "Si0.03125Ge0.96875", "cell": "one special quasirandom structure of 32 atoms", "unstrained_a_by_Vegards_law_A": 5.643, "mean_strain_in_plane_percent": -0.35, "strain_along_growth_axis_percent": 0.28, "mean_tensile_stress_in_plane_GPa": -0.5, "mean_bond_lengths_A": {"Ge–Ge": 2.442, "Si–Ge": 2.404}, "band_gap_eV": {"HSE06": 0.836, "HSE06 with spin–orbit coupling": 0.743}, "HSE06_valleys_above_conduction_edge_eV": {"L": [0.0, 0.0, 0.0, 0.0], "Δ": [0.16, 0.16, 0.22], "Γ": [0.18], "X": [0.34, 0.34, 0.38]}, "splitting_of_top_two_valence_bands_from_its_parents_under_this_strain_eV": 0.034, "small_cells_own_highest_level_above_the_valence_edge_eV": 0.0, "structure_before_relaxing": {"cell_A": [[7.952, 0.0, 0.0], [0.0, 7.952, 0.0], [0.0, 0.0, 11.324]], "symbols": ["Si", "Ge", "Ge", "Ge", "Ge", "Ge", "Ge", "Ge", "Ge", "Ge", "Ge", "Ge", "Ge", "Ge", "Ge", "Ge", "Ge", "Ge", "Ge", "Ge", "Ge", "Ge", "Ge", "Ge", "Ge", "Ge", "Ge", "Ge", "Ge", "Ge", "Ge", "Ge"], "positions_A": [[0.0, 0.0, 0.708], [1.988, 0.0, 2.123], [1.988, 1.988, 3.539], [0.0, 1.988, 4.954], [0.0, 0.0, 6.37], [1.988, 0.0, 7.785], [1.988, 1.988, 9.201], [0.0, 1.988, 10.616], [0.0, 3.976, 0.708], [1.988, 3.976, 2.123], [1.988, 5.964, 3.539], [0.0, 5.964, 4.954], [0.0, 3.976, 6.37], [1.988, 3.976, 7.785], [1.988, 5.964, 9.201], [0.0, 5.964, 10.616], [3.976, 0.0, 0.708], [5.964, 0.0, 2.123], [5.964, 1.988, 3.539], [3.976, 1.988, 4.954], [3.976, 0.0, 6.37], [5.964, 0.0, 7.785], [5.964, 1.988, 9.201], [3.976, 1.988, 10.616], [3.976, 3.976, 0.708], [5.964, 3.976, 2.123], [5.964, 5.964, 3.539], [3.976, 5.964, 4.954], [3.976, 3.976, 6.37], [5.964, 3.976, 7.785], [5.964, 5.964, 9.201], [3.976, 5.964, 10.616]]}, "structure_after_relaxing": {"cell_A": [[7.952, 0.0, 0.0], [0.0, 7.952, 0.0], [0.0, 0.0, 11.317]], "symbols": ["Si", "Ge", "Ge", "Ge", "Ge", "Ge", "Ge", "Ge", "Ge", "Ge", "Ge", "Ge", "Ge", "Ge", "Ge", "Ge", "Ge", "Ge", "Ge", "Ge", "Ge", "Ge", "Ge", "Ge", "Ge", "Ge", "Ge", "Ge", "Ge", "Ge", "Ge", "Ge"], "positions_A": [[0.0, -0.0, 0.707], [1.96, -0.0, 2.099], [1.984, 1.983, 3.53], [-0.0, 1.988, 4.951], [-0.0, 0.0, 6.366], [1.988, 0.0, 7.781], [1.983, 1.984, 9.202], [0.0, 1.96, 10.633], [-0.0, 3.976, 0.707], [1.987, 3.976, 2.122], [1.984, 5.969, 3.53], [-0.0, 5.964, 4.951], [0.0, 3.976, 6.366], [1.983, 3.976, 7.787], [1.983, 5.968, 9.202], [-0.0, 5.992, 10.633], [3.976, 0.0, 0.708], [5.992, 0.0, 2.099], [5.968, 1.983, 3.53], [3.976, 1.983, 4.945], [3.976, -0.0, 6.366], [5.964, 0.0, 7.781], [5.969, 1.984, 9.202], [3.976, 1.987, 10.61], [3.976, 3.976, 0.707], [5.965, 3.976, 2.122], [5.968, 5.969, 3.53], [3.976, 5.969, 4.945], [3.976, 3.976, 6.366], [5.969, 3.976, 7.787], [5.969, 5.968, 9.202], [3.976, 5.965, 10.61]]}}, "superlattice_before_relaxing": {"cell_A": [[7.952, 0.0, 0.0], [0.0, 7.952, 0.0], [0.0, 0.0, 33.79]], "symbols": ["Si", "Ge", "Ge", "Ge", "Si", "Ge", "Ge", "Ge", "Ge", "Ge", "Ge", "Ge", "Si", "Ge", "Ge", "Ge", "Ge", "Ge", "Si", "Si", "Ge", "Ge", "Ge", "Ge", "Ge", "Ge", "Ge", "Ge", "Ge", "Ge", "Ge", "Ge", "Si", "Ge", "Ge", "Ge", "Ge", "Ge", "Ge", "Ge", "Ge", "Ge", "Si", "Si", "Ge", "Ge", "Ge", "Ge", "Si", "Ge", "Ge", "Ge", "Ge", "Ge", "Ge", "Ge", "Ge", "Ge", "Ge", "Ge", "Ge", "Ge", "Ge", "Ge", "Ge", "Ge", "Ge", "Ge", "Ge", "Ge", "Ge", "Ge", "Ge", "Ge", "Ge", "Ge", "Ge", "Ge", "Ge", "Ge", "Si", "Ge", "Ge", "Ge", "Ge", "Ge", "Ge", "Ge", "Ge", "Ge", "Ge", "Ge", "Ge", "Ge", "Ge", "Ge"], "positions_A": [[7.947, 0.008, 0.715], [1.961, 0.006, 2.091], [2.004, 1.983, 3.531], [7.925, 1.988, 4.926], [7.949, 0.005, 6.299], [1.964, 0.008, 7.672], [1.974, 1.984, 9.101], [7.952, 1.96, 10.533], [7.947, 3.967, 0.714], [1.987, 3.971, 2.114], [1.975, 5.969, 3.508], [7.951, 5.964, 4.95], [7.949, 3.971, 6.299], [1.96, 3.967, 7.678], [1.978, 5.968, 9.095], [7.947, 5.991, 10.539], [3.98, 0.004, 0.706], [5.991, 0.032, 2.115], [5.95, 1.984, 3.531], [4.002, 1.984, 4.877], [3.981, 0.031, 6.277], [5.989, 0.004, 7.678], [5.978, 1.984, 9.101], [3.976, 1.987, 10.495], [3.98, 3.972, 0.706], [5.963, 3.945, 2.138], [5.976, 5.969, 3.509], [3.976, 5.969, 4.897], [3.981, 3.946, 6.277], [5.993, 3.972, 7.684], [5.973, 5.968, 9.095], [3.98, 5.965, 10.5], [7.947, 0.008, 11.924], [1.961, 0.006, 13.3], [2.004, 1.983, 14.741], [7.925, 1.988, 16.136], [7.947, 3.967, 11.924], [1.987, 3.971, 13.324], [1.975, 5.969, 14.718], [7.951, 5.964, 16.159], [3.98, 0.004, 11.915], [5.991, 0.032, 13.324], [5.95, 1.984, 14.74], [4.002, 1.984, 16.086], [3.98, 3.972, 11.915], [5.963, 3.945, 13.347], [5.976, 5.969, 14.718], [3.976, 5.969, 16.106], [7.952, 7.952, 17.521], [1.96, 7.952, 18.913], [1.984, 1.983, 20.344], [7.952, 1.988, 21.765], [7.952, 0.0, 23.18], [1.988, 7.952, 24.595], [1.983, 1.984, 26.016], [0.0, 1.96, 27.448], [7.952, 3.976, 17.521], [1.987, 3.976, 18.937], [1.984, 5.969, 20.344], [7.952, 5.964, 21.765], [0.0, 3.976, 23.18], [1.983, 3.976, 24.601], [1.983, 5.968, 26.016], [7.952, 5.992, 27.448], [3.976, 7.952, 17.522], [5.992, 0.0, 18.913], [5.968, 1.983, 20.344], [3.976, 1.983, 21.759], [3.976, 7.952, 23.18], [5.964, 7.952, 24.595], [5.969, 1.984, 26.016], [3.976, 1.987, 27.424], [3.976, 3.976, 17.521], [5.965, 3.976, 18.937], [5.968, 5.969, 20.344], [3.976, 5.969, 21.759], [3.976, 3.976, 23.18], [5.969, 3.976, 24.601], [5.969, 5.968, 26.016], [3.976, 5.965, 27.424], [7.952, 7.952, 28.839], [1.96, 7.952, 30.23], [1.984, 1.983, 31.662], [7.952, 1.988, 33.082], [7.952, 3.976, 28.839], [1.987, 3.976, 30.254], [1.984, 5.969, 31.662], [7.952, 5.964, 33.082], [3.976, 7.952, 28.839], [5.992, 0.0, 30.23], [5.968, 1.983, 31.662], [3.976, 1.983, 33.077], [3.976, 3.976, 28.839], [5.965, 3.976, 30.254], [5.968, 5.969, 31.662], [3.976, 5.969, 33.077]]}, "superlattice_after_relaxing": {"cell_A": [[7.952, 0.0, 0.0], [0.0, 7.952, 0.0], [0.0, 0.0, 33.79]], "symbols": ["Si", "Ge", "Ge", "Ge", "Si", "Ge", "Ge", "Ge", "Ge", "Ge", "Ge", "Ge", "Si", "Ge", "Ge", "Ge", "Ge", "Ge", "Si", "Si", "Ge", "Ge", "Ge", "Ge", "Ge", "Ge", "Ge", "Ge", "Ge", "Ge", "Ge", "Ge", "Si", "Ge", "Ge", "Ge", "Ge", "Ge", "Ge", "Ge", "Ge", "Ge", "Si", "Si", "Ge", "Ge", "Ge", "Ge", "Si", "Ge", "Ge", "Ge", "Ge", "Ge", "Ge", "Ge", "Ge", "Ge", "Ge", "Ge", "Ge", "Ge", "Ge", "Ge", "Ge", "Ge", "Ge", "Ge", "Ge", "Ge", "Ge", "Ge", "Ge", "Ge", "Ge", "Ge", "Ge", "Ge", "Ge", "Ge", "Si", "Ge", "Ge", "Ge", "Ge", "Ge", "Ge", "Ge", "Ge", "Ge", "Ge", "Ge", "Ge", "Ge", "Ge", "Ge"], "positions_A": [[7.946, 0.013, 0.709], [1.958, 0.008, 2.087], [2.004, 1.985, 3.528], [7.925, 1.99, 4.924], [7.949, 0.005, 6.295], [1.964, 0.009, 7.669], [1.974, 1.985, 9.099], [7.952, 1.961, 10.534], [7.945, 3.962, 0.706], [1.988, 3.969, 2.105], [1.973, 5.968, 3.501], [7.951, 5.963, 4.946], [7.949, 3.972, 6.296], [1.959, 3.968, 7.674], [1.977, 5.968, 9.093], [7.947, 5.991, 10.54], [3.982, 0.006, 0.709], [5.993, 0.035, 2.114], [5.95, 1.985, 3.529], [4.003, 1.984, 4.873], [3.981, 0.031, 6.273], [5.99, 0.004, 7.675], [5.978, 1.985, 9.099], [3.976, 1.99, 10.493], [3.982, 3.97, 0.693], [5.962, 3.942, 2.131], [5.978, 5.968, 3.503], [3.976, 5.969, 4.89], [3.981, 3.946, 6.273], [5.994, 3.973, 7.68], [5.974, 5.968, 9.094], [3.98, 5.962, 10.498], [7.947, 0.009, 11.925], [1.965, 0.006, 13.296], [2.008, 1.976, 14.744], [7.924, 1.959, 16.127], [7.947, 3.967, 11.929], [1.987, 3.971, 13.333], [1.979, 5.976, 14.722], [7.951, 5.993, 16.155], [3.98, 0.004, 11.907], [5.986, 0.032, 13.319], [5.947, 1.977, 14.741], [4.005, 1.979, 16.094], [3.98, 3.973, 11.92], [5.964, 3.945, 13.356], [5.973, 5.976, 14.722], [3.977, 5.974, 16.119], [7.948, 7.96, 17.531], [1.967, 7.965, 18.904], [1.986, 1.984, 20.349], [7.953, 1.989, 21.767], [7.953, -0.004, 23.177], [1.987, 7.951, 24.597], [1.983, 1.985, 26.018], [0.0, 1.961, 27.451], [7.947, 3.968, 17.531], [1.998, 3.962, 18.923], [1.993, 5.968, 20.323], [7.956, 5.963, 21.749], [0.001, 3.98, 23.177], [1.983, 3.977, 24.602], [1.983, 5.967, 26.019], [7.952, 5.991, 27.449], [3.983, 7.987, 17.506], [5.988, 0.006, 18.916], [5.967, 1.984, 20.351], [3.976, 1.983, 21.765], [3.975, 7.95, 23.182], [5.965, 7.95, 24.596], [5.969, 1.985, 26.018], [3.975, 1.99, 27.431], [3.983, 3.942, 17.49], [5.956, 3.97, 18.936], [5.96, 5.968, 20.339], [3.973, 5.968, 21.758], [3.975, 3.977, 23.182], [5.97, 3.978, 24.601], [5.969, 5.967, 26.019], [3.975, 5.961, 27.429], [7.953, 7.95, 28.838], [1.958, 7.947, 30.232], [1.978, 1.976, 31.664], [7.951, 1.957, 33.095], [7.953, 3.977, 28.844], [1.979, 3.98, 30.271], [1.975, 5.976, 31.683], [7.943, 5.994, 33.122], [3.974, 7.949, 28.841], [5.993, -0.002, 30.227], [5.973, 1.975, 31.662], [3.976, 1.978, 33.066], [3.974, 3.978, 28.856], [5.972, 3.977, 30.266], [5.976, 5.976, 31.669], [3.983, 5.973, 33.079]]}, "run_times": ["r²SCAN+rVV10 relaxation of a strained layer in VASP, 2 runs (32 atoms): 2,157 to 2,195 s each on 16 vCPUs (AMD EPYC, Intel Xeon).", "r²SCAN and HSE06 levels of a strained layer in VASP, 2 runs (32 atoms): 3,461 to 3,986 s each on 16 vCPUs (AMD EPYC).", "r²SCAN levels of a strained layer, without and with spin–orbit coupling, in VASP, 2 runs (32 atoms): 795 to 1,528 s each on 16 vCPUs (AMD EPYC, Intel Xeon).", "r²SCAN relaxation of the superlattice in VASP (96 atoms): 1,487 s on 60 vCPUs (AMD EPYC)."]}